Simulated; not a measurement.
{"formula": "Ca5TaN4F2", "space_group": "Amm2", "property": "Bader charges", "method": {"name": "r²SCAN, with Bader's analysis of the density", "program": "our DFT code", "known_error": "In our tests on over 100 crystals, our DFT code's and VASP's mean charges of an element differed by 0.01 e in the median, and by about 0.3 e at most, in perchlorates, where our DFT code's match a calculation with all the electrons."}, "notes": ["A Bader charge is not an oxidation state: in a salt it's usually smaller, and in an alloy it also counts how the atoms share the space.", "Our own script averages the atoms' charges, and gives any maximum of the density on a bond between two like atoms of a non-metal or metalloid to those atoms.", "The values leave out spin–orbit coupling.", "The remaining notes are on the crystal's structure and ground state.", "r²SCAN can choose the wrong magnetic order, or give one to a crystal that really has none."], "caution": "Some of these results are doubtful; see the notes after them.", "structure": {"cell": {"a": 6.943, "b": 9.636, "c": 5.789}, "sites": [["Ca", "2a", 0, 0, 0], ["Ca", "8f", 0.2705, 0.1762, 0.4983], ["Ta", "2b", 0.5, 0, 0.0085], ["N", "4c", 0.2759, 0, 0.2105], ["N", "4e", 0.5, 0.1669, 0.8122], ["F", "4d", 0, 0.2226, 0.8186]], "relaxed_in": "r²SCAN", "starting_structure": "a calculated one from the Alexandria database"}, "values": {"mean_charges_e": {"Ca": 1.45, "Ta": 2.36, "N": -1.86, "F": null}, "mean_basin_volumes_Å3": {"Ca": 13.6, "Ta": 12.5, "N": 19.1, "F": null}, "electrons_outside_the_atoms_per_formula_unit": null}, "ground_state": {"method": "r²SCAN", "program": "our DFT code", "energy_above_hull_meV_per_atom": 81, "magnetic_order": "antiferromagnetic"}, "notes_on_the_results": {"notes": ["The density has maxima away from the nuclei, whose electrons belong to no atom.", "Some are so faint that a small change of the density could remove them. F has −0.91 e with them and about −1.03 without, so its charge is not settled.", "For the same reason we give no value for the electrons outside the atoms or F's mean volume.", "The basins leave out 3% of the cell, where the density is under 0.001 electrons per bohr³ or belongs to no atom.", "The remaining notes are on the crystal's structure and ground state.", "Each spin is spread over several atoms or lies between them. The spin density's absolute value adds up to 0.94 μB per formula unit, and the moments within atomic spheres, without their signs, to 0.19. The state that counts as parallel spins has a net moment of 1.00 μB per formula unit."]}, "run_times": {"this_property": ["Our DFT code, r²SCAN single point with Bader charges (24 atoms, 96 k-points, spin-polarised): 4.0 min on 4 vCPUs (Intel Xeon)."]}}